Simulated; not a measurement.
{"formula": "Au2ZnSb", "space_group": "C2/m", "property": "plasma frequency and Fermi velocity", "method": {"name": "r²SCAN", "program": "The DFT code and BoltzTraP2 26.3.1", "known_error": "In our tests on 28 metals, its plasma frequencies missed the measured ones by 13% in the median and were mostly too high, most of all in the magnets Fe and FeSn, at 1.7 and 2.6 times the measured."}, "notes": ["BoltzTraP2 interpolated the bands from 2023 irreducible k-points. The sums over the Fermi surface are at 300 K, without spin–orbit coupling. The plasma frequency is Drude's, unscreened. All electrons are taken to have one mean free path λ, which isn't calculated. Correlations that make electrons heavier are left out."], "values": {"plasma_frequency_eV": 7.5, "rms_fermi_velocity_1e5_m_per_s": 11.0, "resistivity_times_mean_free_path_1e-16_ohm_m2": 10.2, "lowest_plasma_frequency_eV": 6.64, "highest_plasma_frequency_eV": 7.96, "resistivity_times_mean_free_path_along_best_axis_1e-16_ohm_m2": 9.07, "resistivity_times_mean_free_path_along_worst_axis_1e-16_ohm_m2": 12.3}, "structure": {"cell": {"a": 8.011, "b": 3.326, "c": 6.067, "beta": 102.37}, "sites": [["Au", "4i", 0.2611, 0, 0.7935], ["Zn", "2a", 0, 0, 0], ["Sb", "2d", 0, 0.5, 0.5]], "relaxed_in": "r²SCAN", "starting_structure": "a calculated one from the Alexandria database"}, "ground_state": {"method": "r²SCAN", "program": "dft", "energy_above_hull_meV_per_atom": 109, "magnetic_order": "none"}, "notes_on_the_results": {"notes": ["The plasma frequency is 7.96 eV along b, 7.83 at 13° from [10−1] and 6.64 at 3° from [101], with a root mean square of 7.50. On their own k-mesh, these sums have 0.35 states per eV and atom at the Fermi level.", "The resistivity times λ is 9.07 × 10⁻¹⁶ Ω m² along b, 9.72 at 14° from [10−1] and 12.3 at 2° from [101], with a harmonic mean of 10.2."]}, "run_times": {"this_property": ["r²SCAN single point with band energies, 3 runs (4 atoms, 576 k-points): from 17 s (bands at 264 k-points) to 22 s (bands at 320 k-points) on 4 vCPUs (AMD EPYC), summing to 57 s.", "r²SCAN single point with band energies, 3 runs (4 atoms, 576 k-points): from 9 s (bands at 1,011 k-points) to 11 s (bands at 1,012 k-points) on 16 vCPUs (AMD EPYC), summing to 31 s.", "BoltzTraP2, band interpolation and Boltzmann transport, 3 runs (4 atoms, 5 bands): from 7 s (264 irreducible k-points) to 20 s (2,023 irreducible k-points) on 4 vCPUs (AMD EPYC), summing to 35 s.", "Together these used 14 vCPU-minutes."]}}